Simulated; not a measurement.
{"formula": "HfZr3Cu4", "space_group": "Cm", "property": "plasma frequency and Fermi velocity", "method": {"name": "r²SCAN", "program": "The DFT code and BoltzTraP2 26.3.1", "known_error": "In our tests on 28 metals, its plasma frequencies missed the measured ones by 13% in the median and were mostly too high, most of all in the magnets Fe and FeSn, at 1.7 and 2.6 times the measured."}, "notes": ["BoltzTraP2 interpolated the bands from 1174 irreducible k-points. The sums over the Fermi surface are at 300 K, without spin–orbit coupling. The plasma frequency is Drude's, unscreened. All electrons are taken to have one mean free path λ, which isn't calculated. Correlations that make electrons heavier are left out."], "values": {"plasma_frequency_eV": 2.39, "rms_fermi_velocity_1e5_m_per_s": 2.06, "resistivity_times_mean_free_path_1e-16_ohm_m2": 19.1, "lowest_plasma_frequency_eV": 2.05, "highest_plasma_frequency_eV": 2.55, "resistivity_times_mean_free_path_along_best_axis_1e-16_ohm_m2": 17.1, "resistivity_times_mean_free_path_along_worst_axis_1e-16_ohm_m2": 24.1}, "structure": {"cell": {"a": 6.582, "b": 8.206, "c": 5.236, "beta": 103.09}, "sites": [["Hf", "2a", 0, 0, 0], ["Zr", "2a", 0.4975, 0, 0.028], ["Zr", "4b", 0.1366, 0.2776, 0.6107], ["Cu", "2a", 0.3059, 0, 0.4691], ["Cu", "2a", 0.8938, 0, 0.4584], ["Cu", "4b", 0.2868, 0.2505, 0.166]], "relaxed_in": "r²SCAN", "starting_structure": "a calculated one, made by putting other elements into a structure from the Materials Project or the Crystallography Open Database and relaxing it with the learned potential PET-OMat"}, "ground_state": {"method": "r²SCAN", "program": "dft", "energy_above_hull_meV_per_atom": 30, "magnetic_order": "none"}, "notes_on_the_results": {"notes": ["The plasma frequency is 2.55 eV along b, 2.53 at 2° from the normal to the ab plane and 2.05 at 2° from a, with a root mean square of 2.39. On their own k-mesh, these sums have 0.89 states per eV and atom at the Fermi level.", "The resistivity times λ is 17.1 × 10⁻¹⁶ Ω m² at 6° from the normal to the ab plane, 17.4 along b and 24.1 at 6° from a, with a harmonic mean of 19.1."]}, "run_times": {"this_property": ["r²SCAN single point with band energies, 5 runs (8 atoms, 336 k-points): from 14 s (bands at 172 k-points) to 53 s (bands at 320 k-points) on 16 vCPUs, summing to 2.7 min.", "BoltzTraP2, band interpolation and Boltzmann transport, 3 runs (8 atoms, 6 bands): from 3 s (172 irreducible k-points) to 8 s (1,174 irreducible k-points) on 4 vCPUs (AMD EPYC), summing to 15 s.", "Together these used 44 vCPU-minutes."]}}